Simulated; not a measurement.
{"formula": "V2Ni6Ru", "space_group": "C2/m", "property": "orbital make-up of the electronic states", "method": {"name": "r²SCAN, with Löwdin's projections of the states", "program": "our DFT code", "known_error": "In our tests on 61 crystals, our DFT code and VASP agreed within 0.05 eV on a centre and 1 point on a share nine times in ten, but another choice of orbitals often changes a share by 10 to 60% of itself, and typically moves a centre by 0.1 eV, or by 0.3 for an early metal's d and 0.7 for a metal's p."}, "notes": ["Our DFT code projects the states on free atoms' orbitals, made orthogonal by Löwdin's method, and our own script averages over energy, so counts and shares are approximate.", "A shell's centre is the mean energy of the middle 80% of its filled states, over all its element's atoms, and its marks are the means around their 10% and 90% points. Its count includes its share of the bonds, so a formally empty shell has one too.", "Energies are from the Fermi level, and states are counted down to −12 eV, or −17 for V 3d. A shell may have gaps between its marks, so its centre is a mean and needn't be a level. Weight in a distant band can pull a mark far out, and the centre too.", "Densities of states are of both spins, and are converged to about 5%, except beside narrow peaks and in dips. Those at the Fermi level are averaged over about 0.1 eV, so beside a steep edge they take in its tail.", "The rest of the states lies in shells that aren't named, such as most elements' outer s, or in no orbital, as between the atoms. Most metals' empty p shells aren't projected on, so their neighbours' counts and shares take in part of that weight."], "caution": "The crystal's structure or ground state is in some doubt; see the notes after the results.", "values": {"filled_shells": {"V 3d": {"electrons_per_atom": 3.9, "centre_eV": -2.5, "lower_mark_eV": -4.8, "upper_mark_eV": -0.5}, "Ni 3d": {"electrons_per_atom": 8.8, "centre_eV": -2.23, "lower_mark_eV": -4.1, "upper_mark_eV": -0.7}, "Ru 4d": {"electrons_per_atom": 7.4, "centre_eV": -3.28, "lower_mark_eV": -5.2, "upper_mark_eV": -0.7}}, "states_at_the_fermi_level_per_eV_per_atom": 0.96, "mean_states_per_eV_per_atom_in_ranges_from_the_fermi_level": {"−1.5 to 0 eV": 1.55, "−0.3 to 0 eV": 1.03, "0 to 0.3 eV": 0.87, "0 to 1.5 eV": 1.03}, "shares_at_the_fermi_level_percent": {"Ni 3d": 60, "V 3d": 20, "Ru 4d": 11, "the rest": 9}, "states_at_the_fermi_level_per_eV_per_atom_of_its_element": {"V 3d": 0.87, "Ni 3d": 0.87, "Ru 4d": 0.91}}, "structure": {"cell": {"a": 8.159, "b": 3.497, "c": 7.601, "beta": 110.82}, "sites": [["V", "4i", 0.3312, 0, 0.7707], ["Ni", "4i", 0.0034, 0, 0.6647], ["Ni", "4i", 0.3324, 0, 0.1123], ["Ni", "4i", 0.3333, 0, 0.4467], ["Ru", "2a", 0, 0, 0]], "relaxed_in": "r²SCAN", "starting_structure": "a calculated one from the Alexandria database"}, "ground_state": {"method": "r²SCAN", "program": "our DFT code", "energy_above_hull_meV_per_atom": 45, "magnetic_order": "ferrimagnetic", "kind_of_order_is_decided_in_this_method": false}, "notes_on_the_results": {"notes": ["Within 1.5 eV of the Fermi level the density of states, per eV and atom and averaged over about 0.1 eV, is highest (2.25) at the lower end of that range. Within 1.5 eV of the Fermi level it is lowest (0.65) at +0.40 eV.", "The remaining notes are on the crystal's structure and ground state.", "The magnetic order is undecided, since the lowest states are too close to rank with confidence. DFT often gives a metal weak moments that the real one lacks, so this one's may not be real."]}, "run_times": {"this_property": ["Our DFT code, r²SCAN single point with density of states (9 atoms, 12×12×12 k-mesh, 21×21×21 k-mesh for the density of states, spin-polarised): 4.4 min on 16 vCPUs (AMD EPYC)."]}}